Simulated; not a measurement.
{"formula": "C4H10CaN2O10", "space_group": "C2/c", "property": "Bader charges", "method": {"name": "r²SCAN+rVV10, with Bader's analysis of the density", "program": "our DFT code", "known_error": "In our tests on over 100 crystals, our DFT code's and VASP's mean charges of an element differed by 0.01 e in the median, and by about 0.3 e at most, in perchlorates, where our DFT code's match a calculation with all the electrons."}, "notes": ["Sites are numbered by element in the order of the structure's list, and are given only where an element's atoms differ by 0.05 e or more.", "A Bader charge is not an oxidation state: in a salt it's usually smaller, and in an alloy it also counts how the atoms share the space.", "Our own script averages the atoms' charges, and gives any maximum of the density on a bond between two like atoms of a non-metal or metalloid to those atoms.", "The remaining notes are on the crystal's structure and ground state.", "The gap in r²SCAN+rVV10 is typically 20 to 30% too narrow, by our tests."], "structure": {"cell": {"a": 12.095, "b": 8.066, "c": 10.268, "beta": 102.83}, "sites": [["Ca", "4e", 0, 0.1872, 0.25], ["C", "8f", 0.033, 0.4206, 0.5236], ["C", "8f", 0.1501, 0.4214, 0.4933], ["O", "8f", 0.0288, 0.2833, 0.0446], ["O", "8f", 0.0785, 0.0582, 0.878], ["O", "8f", 0.1374, 0.3851, 0.3539], ["O", "8f", 0.164, -0.0032, 0.2195], ["O", "8f", 0.1882, 0.2437, 0.818], ["N", "8f", 0.1451, 0.1059, 0.8047], ["H", "8f", 0.0416, 0.4082, 0.6317], ["H", "8f", 0.0529, 0.2072, -0.0188], ["H", "8f", 0.1883, 0.4564, 0.0148], ["H", "8f", 0.2034, 0.3278, 0.5541], ["H", "8f", 0.205, 0.4246, 0.326]], "relaxed_in": "r²SCAN+rVV10", "starting_structure": "a measured one from the Crystallography Open Database"}, "values": {"mean_charges_e": {"Ca": 1.66, "C": 0.49, "O": -0.83, "N": 0.88, "H": 0.29}, "charges_of_unlike_sites_e": {"O1": -1.22, "O2": -0.63, "O3": -1.2, "O4": -0.59, "O5": -0.5, "H1": 0.05, "H2": 0.65, "H3": 0.06, "H4": 0.04, "H5": 0.64}, "mean_basin_volumes_Å3": {"Ca": 11.7, "C": 6.8, "O": 15.2, "N": 5.5, "H": 4.2}}, "ground_state": {"method": "r²SCAN+rVV10", "program": "our DFT code", "energy_above_hull_meV_per_atom": 467, "magnetic_order": "none"}, "notes_on_the_results": {"notes": ["The remaining notes are on the crystal's structure and ground state.", "Its volume ends 8% smaller than in the measured structure from which it began. The calculation leaves out thermal and zero-point expansion."]}, "run_times": {"this_property": ["Our DFT code, r²SCAN+rVV10 single point with Bader charges (54 atoms, 75 k-points): 28 s on 16 vCPUs (AMD EPYC)."]}}